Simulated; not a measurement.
{"formula": "ZrP", "space_group": "P6_3/mmc", "property": "surface energy and work function", "of": {"face": "(0 0 0 1)", "termination": "half a plane of P, with Zr at 1.68 Å beneath it as cut"}, "method": {"name": "r²SCAN on a slab", "program": "dft", "known_error": "In our r²SCAN tests, work functions were 0.2 eV too low on average and up to 0.7 (37 faces of 16 crystals), and five elements' mean surface energies within 21% of measurement; compounds' are untested."}, "notes": ["The surface stress is rough: in our test on one face of a metal, it went from 0.8 to 1.9 N/m with the mesh and the thickness.", "The cut leaves half of one plane on each side, and a face that ends in a whole plane can have very different values.", "The cut breaks 25.2 Zr–P (2.72 Å) and 8.4 Zr–Zr (3.37 Å) bonds per nm², for the two new faces together.", "The slab is bare and stoichiometric. A learned potential (PET-OMat) chose its cut and starting positions, from which r²SCAN relaxed it. A reconstruction may have been missed, and no other thickness was tried."], "caution": "The crystal's structure or ground state is in some doubt; see the notes after the results.", "values": {"surface_energy_J_per_m2": 2.09, "work_function_eV": 5.21, "tensile_surface_stress_averaged_over_directions_N_per_m": 0.7, "outer_atoms_move_out_from_slab_middle_A": {"P": -0.11}}, "structure": {"cell": {"a": 3.71, "c": 12.558}, "sites": [["Zr", "4f", "1/3", "2/3", 0.616], ["P", "2a", 0, 0, 0], ["P", "2c", "1/3", "2/3", 0.25]], "relaxed_in": "r²SCAN", "starting_structure": "a calculated one from the Materials Project", "slab": {"atoms": 16, "thickness_A": 12.6, "surface_cell": {"a": 3.71, "b": 6.43, "gamma": 90.0}}}, "ground_state": {"method": "r²SCAN", "program": "dft", "energy_above_hull_meV_per_atom": 0, "magnetic_order": "none"}, "notes_on_the_results": {"notes": ["The remaining notes are on the crystal's structure and ground state.", "Learned potentials relaxed some other structures of this formula and put them higher, and DFT didn't calculate them, so one may still be lower."]}, "run_times": {"this_property": ["The learned potential PET-OMat, first guess at the structure, which DFT may not use (8 atoms): 11 s on 4 vCPUs (AMD EPYC).", "The learned potential PET-OMat, screening and relaxations of candidate slabs, 3 runs (at most 112 atoms): from 16 s (1 face) to 2.0 min (13 faces) on 16 vCPUs, summing to 3.0 min.", "r²SCAN relaxation in a fixed cell, 4 runs (cell with vacuum): from 23 s (16 atoms, 60 k-points, 5 steps) to 97 s (32 atoms, 30 k-points, 6 steps) on 16 vCPUs (AMD EPYC), summing to 3.6 min.", "r²SCAN single point, 6 runs: from 15 s (16 atoms, 810 k-points) to 1.8 min (64 atoms, 40 k-points, cell with vacuum) on 16 vCPUs (AMD EPYC), summing to 4.8 min.", "r²SCAN single point, 2 runs (8 atoms, 1,575 k-points): 52 to 85 s each on 4 vCPUs (AMD EPYC).", "Together these used 3.2 vCPU-hours.", "These runs were for 4 cuts of its faces together."]}}